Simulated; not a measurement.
{"formula": "SrPd2Si2", "space_group": "I4/mmm", "property": "optical response and colour of a metal", "method": {"name": "r²SCAN", "program": "dft", "known_error": "In our tests on 21 metals, its reflectance near 633 nm missed the measured one by 4 percentage points in the median, but by 19 to 28 in copper, TiN and AuAl₂, and in an earlier test by 38 in VN."}, "notes": ["The spectrum is that of independent particles, without local fields or spin–orbit coupling. The free electrons' damping isn't calculated, but taken as 0.1 eV. The transitions between bands are smeared by 0.1 eV, and their lifetimes, which would smooth peaks and dips, are left out.", "A reflectance is a flat surface's at normal incidence, and the colour is that of its mirror reflection in daylight. They and ε are means over polarisations. The film is free-standing and has that mean ε, and the sunlight is AM1.5G. The sphere is far smaller than the wavelength, and a value for a range is a mean over photon energy. The dip is the lowest clear local minimum from 390 to 750 nm, and its place is only rough.", "The lowest plasmon is taken as the first energy at which ε₁ rises through zero with an ε₂ under 2, or under 5 if that zero is sharp. The strongest peak of energy loss can lie far higher. Over 8 eV ε₁ often grazes zero, so the plasmon can be many eV wide, and another zero could have counted. Its energy hasn't been tested against measurement."], "structure": {"cell": {"a": 4.314, "c": 9.947}, "sites": [["Sr", "2a", 0, 0, 0], ["Pd", "4d", 0, 0.5, 0.25], ["Si", "4e", 0, 0, 0.3732]], "relaxed_in": "r²SCAN", "starting_structure": "a calculated one from the Materials Project"}, "values": {"unscreened_plasma_energy_of_free_electrons_eV": 5.4, "least_unscreened_plasma_energy_over_polarisations_eV": 5.3, "polarisation_of_plasmon_and_onset": "none, as they are those of the mean ε", "lowest_plasmon_eV": 14.33, "interband_onset_eV": null, "reflectance_percent": {"450 nm": 36, "550 nm": 55, "633 nm": 67, "650 nm": 66}, "permittivity_at_633_nm": {"ε1": -8.8, "ε2": 8.8}, "dip_in_reflectance": {"wavelength_nm": 420, "reflectance_percent": 29}, "interband_ε2": {"0.5 eV": 57, "0.75 eV": 33, "1 eV": 20, "1.25 eV": 17, "1.5 eV": 12, "2 eV": 7.5, "3 eV": 6.4, "5 eV": 5.8}, "plasmonic_quality_−ε1/ε2_at_633_nm": 1.0, "colour_CIELAB": {"L*": 80, "a*": 2, "b*": 20, "C*": 20}, "sunlight_absorbed_by_an_opaque_piece_percent": 36, "daylight_through_a_10_nm_film_percent": 51, "width_of_hyperbolic_range_eV": 0.0, "absorption_of_a_small_sphere_in_water_um2_per_um3": {"400 to 700 nm": 34, "700 to 1350 nm": 6.3}, "mean_interband_ε2_from_800_to_2500_nm": 26}, "ground_state": {"method": "r²SCAN", "program": "dft", "energy_above_hull_meV_per_atom": 0, "magnetic_order": "none"}, "notes_on_the_results": {"notes": ["The free electrons' plasma energy is 5.40 eV (5.3 across c and 5.6 along c). The mean ε₁ first rises through zero at 2.73 eV, but with an ε₂ of 5.2 that is too damped to count as a plasmon. The lowest zero that is sharp, or has little loss, is the plasmon at 14.33 eV. By axis, the lowest plasmons are: none under 8 eV (a zero at 2.53 eV is too damped) across c and 2.91 eV along c.", "Up to 8 eV, the mean ε₂ of the transitions between bands has a local peak of 6.8 at 3.3 eV. It is already over 1 at 0.3 eV, the lowest energy that is looked at, so no onset is given. A clear window, in which it stays under 1 just above the plasmon, is looked for only where the plasmon lies under 5 eV.", "At 633 nm, by axis, ε is −6.9 + 9.8i across c and −13 + 6.7i along c. Depending on the polarisation, it reflects 61% across c and 79% along c, a contrast of 18 points.", "Between 0.5 and 5 eV, a small sphere of it in water absorbs with its most prominent peak at 2.63 eV, where its cross-section for each volume is 58 μm² per μm³ and ε is −3.1 + 2.4i for the polarisation that absorbs most. The sphere's plasmon needs ε₁ near −3.5 and a small ε₂.", "From 6.88 eV to 7.37 eV, ε₁ is negative for one polarisation and positive for another, and that is the widest of several such stretches. But to count as hyperbolic it has to be larger in size than ε₂ in both, and no such range is 0.05 eV wide. Within that stretch it comes nearest at 7.04 eV, where ε is −0.81 + 4.7i across c and 0.91 + 4.9i along c."]}, "run_times": {"this_property": ["r²SCAN single point with independent-particle optics (5 atoms, 600 k-points, 43 empty bands): 5.2 min on 4 vCPUs (Intel Xeon 6975P-C)."]}}